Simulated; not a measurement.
{"formula": "Ba4GaAl3", "space_group": "Pmm2", "property": "plasma frequency and Fermi velocity", "method": {"name": "r²SCAN", "program": "The DFT code and BoltzTraP2 26.3.1", "known_error": "In our tests on 28 metals, its plasma frequencies missed the measured ones by 13% in the median and were mostly too high, most of all in the magnets Fe and FeSn, at 1.7 and 2.6 times the measured."}, "notes": ["BoltzTraP2 interpolated the bands from 138 irreducible k-points. The sums over the Fermi surface are at 300 K, without spin–orbit coupling. The plasma frequency is Drude's, unscreened. All electrons are taken to have one mean free path λ, which isn't calculated. Correlations that make electrons heavier are left out.", "These are the figures of the magnetic order that is given, and can change much with that order."], "caution": "The crystal's structure or ground state is in some doubt; see the notes after the results.", "values": {"plasma_frequency_eV": 2.34, "rms_fermi_velocity_1e5_m_per_s": 3.14, "resistivity_times_mean_free_path_1e-16_ohm_m2": 30.7, "lowest_plasma_frequency_eV": 1.59, "highest_plasma_frequency_eV": 3.18, "resistivity_times_mean_free_path_along_best_axis_1e-16_ohm_m2": 18.2, "resistivity_times_mean_free_path_along_worst_axis_1e-16_ohm_m2": 57.9, "spin_polarisation_of_current_percent": -26}, "structure": {"cell": {"a": 4.629, "b": 5.304, "c": 12.134}, "sites": [["Ba", "1a", 0, 0, 0], ["Ba", "1b", 0, 0.5, 0.491], ["Ba", "1c", 0.5, 0, 0.7072], ["Ba", "1d", 0.5, 0.5, 0.2081], ["Ga", "1a", 0, 0, 0.2978], ["Al", "1b", 0, 0.5, 0.7996], ["Al", "1c", 0.5, 0, 0.3986], ["Al", "1d", 0.5, 0.5, 0.906]], "relaxed_in": "r²SCAN", "starting_structure": "a calculated one from the Alexandria database"}, "ground_state": {"method": "r²SCAN", "program": "dft", "energy_above_hull_meV_per_atom": 63, "magnetic_order": "ferromagnetic"}, "notes_on_the_results": {"notes": ["The plasma frequency is 3.18 eV along a, 1.96 along b and 1.59 along c, with a root mean square of 2.34.", "The resistivity times λ is 18.2 × 10⁻¹⁶ Ω m² along a, 39.0 along b and 57.9 along c, with a harmonic mean of 30.7.", "The mean plasma frequency is 1.42 eV for the majority spin and 1.86 eV for the minority spin, which add in squares. In these sums the two spins have 0.37 and 0.42 states per eV and atom, with root-mean-square velocities of 2.80 and 3.41 × 10⁵ m/s. With one relaxation time, the current's spin polarisation is 26%, in favour of the minority spin.", "The remaining notes are on the crystal's structure and ground state.", "DFT often gives a metal weak moments that the real one lacks, so this one's may not be real."]}, "run_times": {"this_property": ["r²SCAN single point with band energies, 3 runs (8 atoms, 288 k-points, spin-polarised): from 31 s (bands at 54 k-points) to 48 s (bands at 320 k-points) on 16 vCPUs, summing to 1.9 min.", "BoltzTraP2, band interpolation and Boltzmann transport, 2 runs (8 atoms): 5 s (10 bands, 54 irreducible k-points) and 6 s (11 bands, 138 irreducible k-points) on 4 vCPUs (AMD EPYC).", "Together these used 31 vCPU-minutes."]}}